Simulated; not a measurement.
{"formula": "TiVAl6", "space_group": "P4/mmm", "property": "relaxed structure and formation energy", "method": {"name": "r²SCAN", "program": "dft", "known_error": "On magnetic metals in our tests, it missed measured formation enthalpies by 0.08 eV per atom and volumes by 2% on average. Its competing phases and elements may have used any of our builds. Put on one zero, their energies agreed within 0.13 meV per atom in nine of ten, but about one magnetic run in fifty ended in another state."}, "notes": ["A learned potential took the relaxation's first steps, and DFT finished it. No distortion of lower symmetry was looked for, except any that an order of spins or orbitals brings, so the crystal may be unstable against one.", "The hull is built from a list of measured and predicted phases of these elements, in the same method. Most of those were relaxed by a learned potential and then loosely by DFT, which in a few left the potential's cell as it was.", "In our tests the cohesive energies of 22 transition metals missed by 0.4 eV per atom on average, and a compound carries its elements' errors in proportion.", "The states at the Fermi level are averaged over about 0.1 eV.", "A label such as Al1 counts that element's sites, in the structure's order.", "The formation energy is relative to ω-Ti (lower in r²SCAN than its usual form), bcc V and fcc Al.", "r²SCAN can give a metal moments that are too large, or that the real one lacks, and can choose the wrong order."], "values": {"formation_energy_eV_per_atom": -0.314, "energy_above_hull_meV_per_atom": 74, "cohesive_energy_eV_per_atom": 4.18, "band_gap_eV": 0.0, "states_at_fermi_level_per_eV_per_atom": 0.43, "unenhanced_sommerfeld_coefficient_mJ_per_K2_per_mol_of_atoms": 1.0, "density_g_per_cm3": 3.55, "volume_Å3_per_atom": 15.25, "magnetic_order": "ferromagnetic", "kind_of_order_is_decided_in_this_method": true, "net_moment_μB_per_formula_unit": 2.21, "dimensions_of_bonding": 3, "is_polar": false, "nearest_neighbours_Å": {"Al–Al": 2.74, "V–Al": 2.74, "Ti–Al": 2.8}, "neighbours": {"Ti": "12 Al (4 at 2.80 and 8 at 2.81 Å) [cuboctahedron]", "V": "12 Al (8 at 2.74 and 4 at 2.80 Å) [cuboctahedron]", "Al1": "4 Ti at 2.80 Å and 8 Al at 2.81 Å [cuboctahedron]", "Al2": "8 Al at 2.74 Å and 4 V at 2.80 Å [cuboctahedron]", "Al3": "2 V at 2.74 Å, 8 Al (2 at 2.74, 4 at 2.80 and 2 at 2.81 Å) and 2 Ti at 2.81 Å [cuboctahedron]"}, "shortest_distances_of_other_pairs_Å": {"Ti–V": 3.88, "Ti–Ti": 3.97, "V–V": 3.97}, "lowest_mixture_of_other_formulas": [{"formula": "TiAl3", "space_group": "I4/mmm", "share_of_atoms": 0.5, "formation_energy_eV_per_atom": -0.44}, {"formula": "VAl3", "space_group": "I4/mmm", "share_of_atoms": 0.5, "formation_energy_eV_per_atom": -0.336, "structure_is_from": "the Materials Project"}], "energy_above_that_mixture_meV_per_atom": 74}, "structure": {"cell": {"a": 3.967, "c": 7.754}, "sites": [["Ti", "1a", 0, 0, 0], ["V", "1b", 0, 0, 0.5], ["Al", "1c", 0.5, 0.5, 0], ["Al", "1d", 0.5, 0.5, 0.5], ["Al", "4i", 0, 0.5, 0.2569]], "relaxed_in": "r²SCAN", "before_relaxation": {"source": "a calculated one from the Alexandria database", "space_group": "P4/mmm", "cell": {"a": 3.953, "c": 7.849}, "sites": [["Ti", "1a", 0, 0, 0], ["V", "1b", 0, 0, 0.5], ["Al", "1c", 0.5, 0.5, 0], ["Al", "1d", 0.5, 0.5, 0.5], ["Al", "4i", 0, 0.5, 0.2558]]}}, "notes_on_the_results": {"notes": ["Another structure of this formula, one built by analogy with a form of TiTaAl₆, in space group P4/mmm too but with its atoms arranged differently, lies 66 meV per atom below the crystal. That structure has a formation energy of −0.380 eV per atom and 15.1 Å³ per atom, and is listed with 8 atoms in its primitive cell. On its own mesh of k-points, that structure's gap is zero in r²SCAN."]}, "run_times": {"relaxation_and_ground_state": ["The learned potential PET-OMat, first guess at the structure, which DFT may not use (8 atoms): 8 s on 4 vCPUs (AMD EPYC).", "r²SCAN single point, 12 runs: from 4 s (8 atoms, 294 k-points, light settings) to 17 s (8 atoms, 784 k-points, spin-polarised) on 4 vCPUs (AMD EPYC), summing to 1.9 min.", "r²SCAN single point, 5 runs (spin-polarised): from 5 s (16 atoms, 150 k-points, light settings) to 16 s (32 atoms, 108 k-points, light settings) on 16 vCPUs (AMD EPYC), summing to 43 s.", "r²SCAN relaxation, 3 runs (spin-polarised): from 6 s (16 atoms, 160 k-points, 5 steps) to 9 s (8 atoms, 810 k-points, 4 steps) on 16 vCPUs (AMD EPYC), summing to 24 s.", "r²SCAN single point with band energies (8 atoms, 784 k-points, bands at 186 k-points, spin-polarised): 6 s on 16 vCPUs (AMD EPYC).", "Together these used 28 vCPU-minutes."]}}